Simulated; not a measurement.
{"formula": "ZnNi2F6", "space_group": "P4_2/mnm", "property": "lattice thermal conductivity", "of": {"temperature_K": 300}, "method": {"name": "the phonons' Boltzmann equation with three-phonon, four-phonon and isotope scattering but none by spins, and wave-like tunnelling between branches, on forces from r²SCAN+U", "program": "The DFT code, phono3py 4.13 and FourPhonon 1.3, with our own scripts for the force constants", "known_error": "In our test of r²SCAN near 300 K on 44 crystals that are bonded in three dimensions, it lay typically 13% above single crystals' measured values and 50% above polycrystals', and one in ten was off by a factor of 2. None of those was a metal or a magnet, or held hydrogen."}, "notes": ["The conductivity is a mean over directions, for the perfect lattice as it is at 0 K, whether or not that survives to this temperature.", "The force constants were fitted to the forces in 66 randomly displaced supercells, with Born charges found by perturbation theory with PBEsol+U, on the crystal as relaxed in that, with a U of 6.2 eV on Ni.", "The forces are those of the antiferromagnetic state that was calculated, at 0 K. Heat that the spins carry is left out, and so is their scattering of phonons. That scattering would lower the lattice's part, above all where the spins are disordered. In our test at 300 K, MnF₂, MnO and MnTe, and NiO and Fe₂O₃ with a U, came out at 0.7 to 1.4 times their measured conductivities, but Cr₂O₃ at 3.4 times.", "The strongest bonds set the cubic forces' share, which says little of a loosely held atom.", "The carriers' medians are weighted by the heat that each mode carries, and that of the free path needn't be the product of the other two. These medians follow whichever modes still carry the heat, so more scattering can raise them.", "Branches are counted from the lowest at each wavevector.", "The phonons' mesh has 405 wavevectors, and a listed mode's share of the heat is that of all its equivalent wavevectors together. The modes nearest Γ also stand for the longer waves that the mesh misses, so their shares, and those of the lowest frequencies, depend on the mesh.", "Tunnelling between branches is in the conductivity, and is left out of the shares of the heat and of the medians.", "The crystal is taken as perfectly ordered, and any mixing of its elements on one kind of site, as in a solid solution, would usually lower the conductivity, and greatly if their masses differ widely.", "An element's sites are numbered in the order in which the structure lists them.", "The heat capacity and the diffusivity too are the vibrations' alone.", "Wavevectors q are in the reciprocal axes of the conventional cell.", "The remaining notes are on the crystal's structure and ground state.", "In our tests on five chlorides and bromides, the gap in r²SCAN with a U was up to 1.5 eV too narrow. We have tested no fluoride, whose gap may be several eV too narrow.", "r²SCAN+U can choose the wrong magnetic order, or give one to a crystal that really has none."], "structure": {"cell": {"a": 4.675, "c": 9.289}, "sites": [["Zn", "2a", 0, 0, 0], ["Ni", "4e", 0, 0, 0.3332], ["F", "4f", 0.305, 0.305, 0], ["F", "8j", 0.3027, 0.3027, 0.3322]], "relaxed_in": "r²SCAN+U (U = 2.4 eV on Ni)", "starting_structure": "a calculated one from the Alexandria database"}, "values": {"conductivity_W_per_m_K": 11, "conductivity_by_axis_W_per_m_K": {"a": 9.6, "b": 9.6, "c": 13}, "isotopically_pure_conductivity_W_per_m_K": 11, "conductivity_in_100_nm_grains_W_per_m_K": 7.9, "conductivity_by_axis_within_one_100_nm_grain_W_per_m_K": {"a": 7.1, "b": 7.1, "c": 9.4}, "frequency_below_which_heat_is_carried_in_100_nm_grains_cm-1": {"50%": 100, "90%": 212}, "percent_of_heat_by_the_lowest_three_branches_in_100_nm_grains": 47, "lattice_thermal_diffusivity_mm2_per_s": 3.5, "isochoric_heat_capacity_MJ_per_m3_K": 3.11, "heat_carriers": {"median_free_path_nm": 22, "median_speed_km_per_s": 2.9, "median_lifetime_ps": 6.7, "percent_of_heat_capacity_that_carries_half_the_heat": 2.1}, "frequency_below_which_heat_is_carried_cm-1": {"50%": 84, "90%": 197}, "percent_of_heat_by_frequency_cm-1": {"0 to 25": 6, "25 to 50": 23, "50 to 75": 16, "75 to 100": 17, "100 to 125": 13, "125 to 150": 8, "150 to 175": 5, "175 to 200": 4, "200 to 225": 4, "225 to 250": 1, "over 250": 4}, "percent_of_heat_by_branch": {"1": 26, "2": 18, "3": 14, "4": 5, "5": 4, "6": 5, "7 to 54": 28}, "modes_that_carry_the_most_heat": [{"branch": 1, "at": "q = (1/9, 0, 1/5)", "equivalent_wavevectors": 8, "frequency_cm-1": 31, "speed_km_per_s": 2.9, "lifetime_ps": 66, "percent_of_heat": 3.5}, {"branch": 3, "at": "q = (1/9, 0, 1/5)", "equivalent_wavevectors": 8, "frequency_cm-1": 64, "speed_km_per_s": 6.0, "lifetime_ps": 13, "percent_of_heat": 3.0}, {"branch": 3, "at": "q = (0, 0, 1/5)", "equivalent_wavevectors": 2, "frequency_cm-1": 48, "speed_km_per_s": 6.6, "lifetime_ps": 36, "percent_of_heat": 2.6}, {"branch": 1, "at": "q = (1/9, 0, 0)", "equivalent_wavevectors": 4, "frequency_cm-1": 24, "speed_km_per_s": 3.0, "lifetime_ps": 77, "percent_of_heat": 2.6}, {"branch": 3, "at": "q = (1/9, 0, 0)", "equivalent_wavevectors": 4, "frequency_cm-1": 42, "speed_km_per_s": 5.2, "lifetime_ps": 20, "percent_of_heat": 2.2}, {"branch": 2, "at": "q = (1/9, 0, 1/5)", "equivalent_wavevectors": 8, "frequency_cm-1": 41, "speed_km_per_s": 3.9, "lifetime_ps": 21, "percent_of_heat": 2.0}, {"branch": 2, "at": "q = (1/9, 1/9, 1/5)", "equivalent_wavevectors": 8, "frequency_cm-1": 46, "speed_km_per_s": 3.5, "lifetime_ps": 28, "percent_of_heat": 1.9}, {"branch": 2, "at": "q = (1/9, 0, 0)", "equivalent_wavevectors": 4, "frequency_cm-1": 35, "speed_km_per_s": 4.3, "lifetime_ps": 26, "percent_of_heat": 1.8}], "heat_capacity_weighted_anharmonic_linewidth_percent_of_frequency": 1.8, "cubic_forces_at_classical_thermal_displacements_percent_of_harmonic": 21, "four_phonon_percent_of_heat_carrying_phonons_scattering": 9, "tunnelling_percent_of_conductivity": 6}, "ground_state": {"method": "r²SCAN+U", "program": "dft", "energy_above_hull_meV_per_atom": 1, "magnetic_order": "antiferromagnetic"}, "notes_on_the_results": {"notes": ["The conductivity would be 10% higher without four-phonon scattering, and 1% lower in the relaxation-time approximation.", "Our own correction for the longest sound waves, which phono3py's mesh samples poorly, gives 10% of the conductivity.", "The grains' walls are taken to scatter every phonon. The conductivity in grains includes 0.62 W/(m K) of tunnelling, which was calculated again with the walls' scattering added to the modes' widths. The values by axis within one grain include tunnelling.", "Tunnelling isn't calculated again for the mean values without four-phonon scattering and with one isotope of each element, but is held at 0.62 W/(m K).", "By the fitted force constants, the lowest optical mode at Γ is 59 cm⁻¹, moving the atoms mostly perpendicular to c, with 100% of its kinetic energy on F (67% on F2 and 33% on F1); and the lowest mode of the waves that double the cell, at Z, is 54 cm⁻¹, moving the atoms mostly perpendicular to c, with 37% of its kinetic energy on Ni, 34% on F (24% on F2 and 11% on F1) and 28% on Zn. A mode can be low because its atoms are heavy, so these shares needn't show which atom is held most loosely.", "A separate calculation of its harmonic spectrum, by frozen waves, found no imaginary mode at its own wavevectors."]}, "run_times": {"this_property": ["Drawing of randomly displaced supercells: 2 s on 4 vCPUs (Intel Xeon).", "r²SCAN+U single point, 70 runs (spin-polarised): from 14 s (54 atoms, 2×2×2 k-mesh) to 2.9 min (90 atoms, 8 k-points) on 16 vCPUs, summing to 44 min.", "PBEsol+U single point, 2 runs (18 atoms, spin-polarised): 14 s (75 k-points) and 25 s (192 k-points) on 4 vCPUs (AMD EPYC).", "PBEsol+U relaxation (18 atoms, 75 k-points, spin-polarised, 5 steps): 20 s on 4 vCPUs (AMD EPYC).", "PBEsol+U single point with band energies (18 atoms, 192 k-points, bands at 59 k-points, spin-polarised): 23 s on 16 vCPUs (AMD EPYC).", "PBEsol+U single point with band energies (18 atoms, 192 k-points, bands at 10 k-points, spin-polarised): 33 s on 4 vCPUs (AMD EPYC).", "PBEsol+U DFPT permittivity and Born charges with their ground state (18 atoms, 75 k-points, further k-points of its own for the field's response, spin-polarised): 40 s on 16 vCPUs (AMD EPYC).", "phono3py and FourPhonon, phonon Boltzmann transport with three-phonon scattering and randomly sampled four-phonon processes, after a fit of force constants to given forces (18 atoms, 405 three-phonon q-points): 2.9 min on 16 vCPUs (Intel Xeon).", "Together these used 13 vCPU-hours."]}}